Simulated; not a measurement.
{"formula": "GaN", "space_group": "P6_3mc", "property": "the gap in a hybrid made for molecules, with unscreened exchange at long range", "method": {"name": "a long-range corrected hybrid, starting from the crystal as relaxed in r²SCAN", "program": "dft", "settings": {"hybrid": "LC-wPBE"}, "run_in": "LC-ωPBE", "as_run": ["The DFT code calculated the crystal as relaxed in r²SCAN, with no atom moved, in LC-ωPBE, which has no exact exchange at short range and 100% at long range, on PBE."], "in_general": "CAM-B3LYP (Yanai et al., 2004) and LC-ωPBE (Vydrov and Scuseria, 2006) lack a crystal's screening. Spin–orbit coupling and zero-point motion are left out. Allowing for those, in our tests CAM-B3LYP's gaps were 1 to 3 eV too wide in semiconductors and main-group oxides, and LC-ωPBE's 4 to 5, reaching 5 and 7 with partly filled d shells. CAM-B3LYP was within about 1 eV in alkali halides and alkaline-earth fluorides. The DFT code gives the levels and the moments. Our own scripts find the band edges, taking levels between the k-mesh's points from a like hybrid of shorter range."}, "notes": ["The DFT code calculated the crystal as relaxed in r²SCAN, with no atom moved, in LC-ωPBE, which has no exact exchange at short range and 100% at long range, on PBE."], "structure": {"cell": {"a": 3.183, "c": 5.183}, "sites": [["Ga", "2b", "1/3", "2/3", 0], ["N", "2b", "1/3", "2/3", 0.3769]], "relaxed_in": "r²SCAN", "starting_structure": "a calculated one from the Materials Project"}, "values": {"band_gap_by_LC-ωPBE_in_eV": 8.49}, "notes_on_the_results": {"notes": ["Band gap (LC-ωPBE): 8.49 eV, direct, at Γ. r²SCAN's own gap is 2.35 eV, and direct."]}, "run_times": {"this_calculation": ["LC-ωPBE single point (4 atoms, 245 k-points): 8 s on 16 vCPUs (Intel Xeon)."]}}